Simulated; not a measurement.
{"step": "HCO* → CH* + O*", "face": "CoAl(110)", "about": "Part of a network of reactions for the thermal atomic layer deposition of CoAl on itself. The slab was cut from the crystal at rev-vdW-DF2's lattice (a = 2.839 Å), and is 6.2 Å thick, with its lowest 50% of atoms held and Al and Co outermost. It's the face that NiAl and RhAl have lowest in rev-vdW-DF2, and its surface energy is 5% above that of CoAl's own lowest, (210), at the middle of the film's range of chemical potentials. In rev-vdW-DF2's tests of this slab with Cl, CO and an adatom, a finer k-mesh than the energies' moved an energy of adsorption by up to 0.02 eV (0.8%), a wider cell (where the site was the same) by 0.006 eV (0.3%), and more held layers by 0.04 eV (1.9%), where the percentages are of those energies' mean size. The clean slab has no moment in rev-vdW-DF2, but r²SCAN+rVV10 has a magnetic state that is 41 meV an atom lower, which isn't used.", "method": "Plane-wave PAW DFT in our DFT code. rev-vdW-DF2 made the structures and vibrations, from starts that learned potentials proposed, and r²SCAN+rVV10, optB88-vdW and RPBE are single points on those structures. optB88-vdW is close kin to rev-vdW-DF2, so their agreement shows little, and RPBE has no dispersion, so it binds large fragments too weakly. A star marks what is adsorbed. Each fragment is alone in its cell on a clean face, where a film that grows is crowded and rough. Energies are electronic, with no zero-point energy unless they say so. The slab is Al32Co32, with its lowest 32 atoms held, in a cell of 0.91 nm² by 22.5 Å, with a dipole correction. Its k-mesh is 2×2 shifted for structures and 3×3 shifted for energies, which are extrapolated from a Gaussian smearing of 0.2 eV. Each energy had a search for lower electronic states. rev-vdW-DF2's also tested for a magnet, and the other methods have spin only where it found one. Wavenumbers are with the slab held still, so by the reduced mass the stretch of a bond to one of its atoms is too low, by up to about half where that atom is much the lighter. Reactants and products are each at their lowest found, and apart, from runs that aren't among those timed here. Atoms count as bonded within 1.22 times the sum of their covalent radii plus 0.1 Å, and hollows of different stacking aren't told apart.", "search": "The learned potential PET-MAD began 18 scans and 40 guesses with the bonds half made, and refined the lowest, which it also tried at 24 other places. Another learned potential climbed from 32 copies of the lowest tops. DFT tried 1 of the lowest paths, and a lower one may exist. Moves between sites and conformers are taken to be faster than the step. One calculator jumped between all these structures, which is the likely cause of any warning on its trajectory's energy.", "known_errors": ["Against 15 barriers of small molecules on Ru, Rh, Ir and NiAl, derived from measurements (three are those of functionals that match molecular beams, one of them RPBE), the mean absolute error was 0.41 eV (46% of the mean size) in rev-vdW-DF2, 0.50 (55%) in r²SCAN+rVV10, 0.35 (39%) in optB88-vdW and 0.16 (18%) in RPBE. On average rev-vdW-DF2 put the 7 from the gas 0.56 eV (77%) too low, the 5 splittings on the surface 0.29 eV (31%) too low and the 3 recombinations 0.28 eV (22%) too high. In rev-vdW-DF2, 29 differences between them of over 0.2 eV (0.87 on average) were 58% off, and 86% had the right sign. So rev-vdW-DF2 missed our pass mark (0.2 eV and 25%, with differences under 50% off and 85% right in sign). RPBE met it. Trends between faces are barely tested. No measured case had a halogen, a precursor or a large ligand, or was on Mo or a silicide.", "A random 162 steps were searched again on PET-MAD alone, about three times as hard and from another seed. In rev-vdW-DF2 its top was over 0.1 eV lower (about 14% of a typical barrier) in 24, and that much higher in 11. Only 10 of the lower ones were converged saddles that lead to the products, and those were at most 0.5 eV lower.", "As a test of the program alone, VASP made r²SCAN+rVV10 single points on the same structures for 1099 steps of smaller fragments without spin. Its barriers differed from our DFT code's by a mean 0.004 eV (0.6% of their mean size), and by at most 0.03."], "outcome": "The top is a saddle that was converged on DFT's forces, with a negative curvature along its mode. DFT relaxations from its two sides gave the structures before and after it. Those could stop at 0.05 eV/Å, so either may be a shelf and no true minimum.", "top_above_the_reactants_eV": {"rev-vdW-DF2": 0.47, "r²SCAN+rVV10": 0.51, "optB88-vdW": 0.45, "RPBE": 0.54, "range": "0.09 eV, 18% of their mean size (0.06 eV without RPBE)"}, "reaction_energy_eV": {"rev-vdW-DF2": -0.74, "r²SCAN+rVV10": -0.81, "optB88-vdW": -0.81, "RPBE": -0.67, "range": "0.14 eV, 18% of their mean size (0.07 eV without RPBE)", "signs": "agree"}, "rates": {"about": "By transition-state theory, at kT/h over the highest in free energy of the top and the two sides, with no tunnelling, diffusion or count of equivalent paths. Where two fragments meet, a constant is per site, and is to be multiplied by both coverages. The adsorbate's atoms vibrate harmonically on a rigid slab, with imaginary modes and those under 50 cm⁻¹ raised to that, which understates the entropy of what is loosely bound.", "°C": [200, 300, 400], "forward": {"rev-vdW-DF2_zero_point_change_to_the_top_eV": -0.05, "rev-vdW-DF2_prefactor_over_the_top_at_300_°C_per_s": "6.4e+12", "log10_rate_constant_per_s": {"rev-vdW-DF2": [8.3, 9.1, 9.7], "r²SCAN+rVV10": [7.8, 8.8, 9.4], "optB88-vdW": [8.5, 9.3, 9.9], "RPBE": [7.6, 8.5, 9.2], "range": [0.9, 0.8, 0.7], "range_without_RPBE": [0.7, 0.5, 0.5]}}, "backward": {"rev-vdW-DF2_zero_point_change_to_the_top_eV": -0.01, "rev-vdW-DF2_prefactor_over_the_top_at_300_°C_per_s": "6.6e+12", "log10_rate_constant_per_s": {"rev-vdW-DF2": [0.0, 2.2, 3.8], "r²SCAN+rVV10": [-1.2, 1.2, 3.0], "optB88-vdW": [-0.6, 1.8, 3.4], "RPBE": [0.0, 2.3, 3.8], "range": [1.2, 1.1, 0.8], "range_without_RPBE": [1.2, 1.0, 0.8]}}}, "in_rev-vdW-DF2": {"apart": {"HCO*": "C to 2 Al and 2 Co; O to 1 Al and 1 Co", "CH*": "C to 2 Al and 2 Co", "O*": "O to 2 Al and 1 Co"}, "along_the_path": {"before": {"eV_against_the_top_on_the_structures_mesh": -0.46, "parting_C1–O3_Å": 1.37, "bonded": "C to 2 Al and 2 Co; O to 1 Al and 1 Co"}, "top": {"eV_against_the_top_on_the_structures_mesh": 0.0, "parting_C1–O3_Å": 1.72, "bonded": "C to 2 Al and 2 Co; O to 2 Al and 1 Co"}, "after": {"eV_against_the_top_on_the_structures_mesh": -1.21, "parting_C1–O3_Å": 3.1, "bonded": "C to 2 Al and 2 Co; O to 2 Al and 1 Co"}}, "at_the_top": {"bonds_to_the_slab_Å": {"C1–Co(s)": [1.84, 1.91], "C1–Al(s)": [2.45, 2.45], "O3–Al(s)": [1.85, 2.09], "O3–Co(s)": [1.99]}, "own_bonds_Å": {"C1–H2": 1.1, "C1–O3": 1.72}, "bader_charge_e": -1.61, "bader_charges_e": {"C1": -0.44, "H2": 0.09, "O3": -1.25}, "work_function_eV": {"clean": 5.0, "with_it": 4.85}, "d_band_centre_of_the_bonded_atoms_when_clean_eV": -0.72, "largest_move_of_a_slab_atom_Å": 0.16, "wavenumbers_cm-1": "459i 230 376 399 462 582 724 1032 3019", "structure_Å": "C1 0.00 0.00 1.18; H2 -0.27 0.10 2.24; O3 0.42 -1.67 1.19; Al(s) 1.79 -1.21 0.02; Al(s) -1.74 1.25 -0.01; Co(s) -0.89 -1.03 -0.17; Co(s) 0.74 1.07 -0.12; Al(s) 0.03 -3.39 0.07"}}, "run_times": ["a search for a fragment's poses with the learned potential PET-MAD (67 atoms): 162 s on 16 vCPUs (AMD EPYC).", "a search for a step's saddles with the learned potential PET-MAD (67 atoms): 1,026 s on 16 vCPUs (AMD EPYC).", "rev-vdW-DF2 search for a saddle and its ends in our DFT code, with the learned potential PET-MAD choosing the steps (67 atoms): 320 s on 16 vCPUs (Intel Xeon).", "rev-vdW-DF2 relaxation of a slab in our DFT code (64 atoms): 17 s on 16 vCPUs (AMD EPYC).", "rev-vdW-DF2 single point on a slab in our DFT code, with a search for lower electronic states, 3 runs (64 to 67 atoms): 11 to 486 s each on 16 vCPUs (AMD EPYC).", "r²SCAN+rVV10 single point on a slab in our DFT code, with a search for lower electronic states, 2 runs (64 to 67 atoms): 62 to 105 s each on 16 vCPUs (AMD EPYC).", "optB88-vdW single point on a slab in our DFT code, with a search for lower electronic states, 2 runs (64 to 67 atoms): 23 to 45 s each on 16 vCPUs (AMD EPYC).", "RPBE single point on a slab in our DFT code, with a search for lower electronic states, 2 runs (64 to 67 atoms): 15 to 43 s each on 16 vCPUs (AMD EPYC).", "searches for saddles and their ends with a learned potential, and not DFT (67 atoms): 18 s on one shared H100.", "rev-vdW-DF2 force constants of an adsorbate by finite differences in our DFT code (67 atoms): 240 s on 16 vCPUs (AMD EPYC)."]}